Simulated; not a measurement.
{"formula": "TlCuPaSe3", "space_group": "Cmcm", "property": "refractive index and optical absorption", "method": {"name": "r²SCAN+rVV10 by independent particles, moved to HSE06's gap, without excitons, local fields, phonons or spin–orbit coupling", "program": "dft", "known_error": "We have no test on magnets, and in our tests on 54 other crystals with direct gaps over 1.2 eV, it missed the refractive index measured below the gap by 3% on average."}, "notes": ["Spin–orbit coupling, which is left out, splits a partly filled f shell, and may change the gap and this spectrum markedly.", "The onsets share the error of HSE06's gap. We have no test on such magnets, and in our tests on four magnetic dioxides of actinides HSE06 missed the measured gap by 0.3 eV on average.", "The remaining notes are on the crystal's structure and ground state.", "Few compounds of Pa have been made, so a missing competing phase is likelier than usual.", "A partly filled 5f shell has several states in r²SCAN, and a calculation can end in one that is up to 0.1 eV per atom above the lowest, with another gap and another ranking of the magnetic orders.", "r²SCAN puts the filled 5f levels of protactinium too high and the empty ones too low, so the real gap may be much wider than r²SCAN's.", "With spin–orbit coupling a gap in r²SCAN+rVV10 is usually too narrow, so it needn't be nearer the real one than the gap without.", "r²SCAN+rVV10 can choose the wrong magnetic order, or give one to a crystal that really has none."], "caution": "Some of these results are doubtful; see the notes after them.", "structure": {"cell": {"a": 4.121, "b": 14.244, "c": 10.742}, "sites": [["Tl", "4c", 0, 0.2518, 0.25], ["Cu", "4c", 0, 0.535, 0.25], ["Pa", "4a", 0, 0, 0], ["Se", "4c", 0, 0.9342, 0.25], ["Se", "8f", 0, 0.3682, 0.5629]], "relaxed_in": "r²SCAN+rVV10", "starting_structure": "a calculated one from the Open Quantum Materials Database"}, "values": {"refractive_index_at_long_wavelengths": 2.63, "electronic_permittivity": 6.93, "refractive_index_at_589_nm": 2.83, "refractive_index_at_589_nm_by_polarisation": {"along a": 2.92, "along b": 2.68, "along c": 2.9}, "birefringence_at_long_wavelengths": 0.164, "birefringence_at_589_nm": 0.236, "abbe_number": null, "onset_of_direct_absorption_at_1_per_μm_eV": 2.32, "onset_above_band_gap_eV": 0.14, "onset_of_direct_absorption_at_10_per_μm_eV": 3.84, "direct_absorption_at_589_nm_per_μm": 0, "efficiency_of_an_ideal_solar_cell_0.5_μm_thick_by_direct_absorption_percent": 14.8}, "ground_state": {"method": "r²SCAN+rVV10", "program": "dft", "energy_above_hull_meV_per_atom": 0, "magnetic_order": "antiferromagnetic"}, "notes_on_the_results": {"notes": ["Every transition is moved up by 1.50 eV, which makes the least direct gap 2.20 eV, as in HSE06. The band gap in HSE06 is 2.18 eV, and without phonons nothing is absorbed between the two.", "The transition across r²SCAN+rVV10's least direct gap is forbidden or nearly so: its Kane energy 2|p|²/m is under 0.01 eV. The first transition at that point whose mean Kane energy is 1 eV or more lies 2.59 eV higher.", "Some polarisation reaches 1 per μm at 2.29 eV, and at 2.51 eV all of them do, a spread of 0.21 eV. By axis, it is first reached at 2.30 eV along a, 2.50 eV along b and 2.29 eV along c.", "Up to 9 eV, the mean ε₂, smoothed by 0.1 eV, has peaks of 1.1 at 2.6 eV, 0.60 at 3.0 eV and 11 at 5.9 eV.", "The mean index rises by 0.1629 from 656 to 486 nm, for an Abbe number of 11.3, which doesn't count, since the crystal absorbs at or near those wavelengths.", "Sunlight (AM1.5G) offers 11.0 mA/cm² above the band gap of 2.18 eV, of which a film 500 nm thick on a mirror, with no reflection at its front, absorbs 8.6. With only the radiative loss of a perfect absorber with that gap, a film's efficiency would be 14.8%. That is as uncertain as the absorption near the edge.", "The shift exceeds the gap that it corrects, so the strength of the absorption near the edge is uncertain. Where that absorption is strong, the index is uncertain too, even at long wavelengths. In a magnet one shift for all transitions is crude, and those within an ion's own shell, which colour many such crystals, are missing. With Tl and Pa, spin–orbit coupling could lower the edge by anything from almost nothing to about 1.2 eV, and no value from this spectrum is corrected for that. If p, d or f levels of Tl and Pa form a band edge, spin–orbit coupling mixes them, which can brighten a weak or forbidden transition, though not one that parity forbids, and can shrink the spread between polarisations. r²SCAN+rVV10 misplaces the f levels of Pa, so the transitions from or to them are unreliable.", "The remaining notes are on the crystal's structure and ground state.", "The ground state's moments on protactinium are the spins alone, without the orbital moments that spin–orbit coupling brings. The real moments on protactinium, and their order, may be quite different, or they may vanish.", "Against the structure on which the magnetic orders were first compared, the lowest one's relaxation strains the crystal by up to 3.0%.", "The ground state's band edges weren't searched for again with spin–orbit coupling, so its gap with that may be too wide."]}, "run_times": {"this_property": ["HSE06 single point with band energies, with its SCF unconverged, 2 runs (24 atoms, 12 k-points, bands at 7 k-points, spin-polarised): 7.2 to 11 min each on 32 vCPUs (Intel Xeon).", "PBEsol+U single point, 2 runs (24 atoms, 4 k-points, spin-polarised): 58 s to 8.3 min each on 4 vCPUs (Intel Xeon).", "PBEsol+U search for the lowest filling of the orbitals (24 atoms, 4 k-points, spin-polarised, light settings): 8.8 min on 4 vCPUs (Intel Xeon).", "HSE06 single point with band energies (24 atoms, 12 k-points, bands at 7 k-points, spin-polarised): 22 min on 32 vCPUs (Intel Xeon).", "r²SCAN+rVV10 single point with independent-particle optics, 2 runs (24 atoms, 72 k-points, spin-polarised): 7.8 min (1 k-point for the optics, 85 empty bands) and 75 min (162 empty bands, k·p interpolation between the k-points) on 16 vCPUs (Intel Xeon).", "Together these used 44 vCPU-hours."]}}